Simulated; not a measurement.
{"formula": "La2Rh5Zn12", "space_group": "R-3m", "property": "orbital make-up of the electronic states", "method": {"name": "r²SCAN, with Löwdin's projections of the states", "program": "our DFT code", "known_error": "In our tests on 61 crystals, our DFT code and VASP agreed within 0.05 eV on a centre and 1 point on a share nine times in ten, but another choice of orbitals often changes a share by 10 to 60% of itself, and typically moves a centre by 0.1 eV, or by 0.3 for an early metal's d and 0.7 for a metal's p."}, "notes": ["Our DFT code projects the states on free atoms' orbitals, made orthogonal by Löwdin's method, and our own script averages over energy, so counts and shares are approximate.", "A shell's centre is the mean energy of the middle 80% of its filled states, over all its element's atoms, and its marks are the means around their 10% and 90% points. Its count includes its share of the bonds, so a formally empty shell has one too.", "In our tests against measurement (in arXiv:1505.05245 and arXiv:2007.11150), r²SCAN put the d states of Zn and Cd 1.6 to 3.2 eV too high.", "Energies are from the Fermi level, and states are counted down to −12 eV, or −17 for La 5d and Zn 3d. A shell may have gaps between its marks, so its centre is a mean and needn't be a level. Weight in a distant band can pull a mark far out, and the centre too.", "Densities of states are of both spins, and are converged to about 5%, except beside narrow peaks and in dips. Those at the Fermi level are averaged over about 0.1 eV, so beside a steep edge they take in its tail.", "The rest of the states lies in shells that aren't named, such as most elements' outer s, or in no orbital, as between the atoms. Most metals' empty p shells aren't projected on, so their neighbours' counts and shares take in part of that weight.", "The d shell of La is wide enough to take in part of the neighbours' states, so its weight in the filled states and at the Fermi level can be too high.", "The f shell of La is empty in the free atom, so its count is mixed in from other states, and its weight in the filled states and at the Fermi level depends much on the projection."], "values": {"filled_shells": {"La 5d": {"electrons_per_atom": 2.8, "centre_eV": -2.31, "lower_mark_eV": -6.3, "upper_mark_eV": -0.3}, "La 4f": {"electrons_per_atom": 0.2, "centre_eV": -1.75, "lower_mark_eV": -5.0, "upper_mark_eV": -0.2}, "Rh 4d": {"electrons_per_atom": 8.6, "centre_eV": -2.46, "lower_mark_eV": -4.7, "upper_mark_eV": -0.6}, "Zn 3d": {"electrons_per_atom": 10.0, "centre_eV": -7.42, "lower_mark_eV": -7.9, "upper_mark_eV": -6.9}}, "states_at_the_fermi_level_per_eV_per_atom": 0.45, "mean_states_per_eV_per_atom_in_ranges_from_the_fermi_level": {"−1.5 to 0 eV": 0.65, "−0.3 to 0 eV": 0.62, "0 to 0.3 eV": 0.42, "0 to 1.5 eV": 0.44}, "shares_at_the_fermi_level_percent": {"Rh 4d": 42, "La 5d": 17, "Zn 3d": 2, "La 4f": 2, "the rest": 38}, "states_at_the_fermi_level_per_eV_per_atom_of_its_element": {"La 5d": 0.73, "La 4f": 0.074, "Rh 4d": 0.71, "Zn 3d": 0.013}}, "structure": {"cell": {"a": 9.072, "c": 13.016}, "sites": [["La", "6c", 0, 0, 0.3251], ["Rh", "6c", 0, 0, 0.1], ["Rh", "9d", 0.5, 0, 0.5], ["Zn", "18f", 0.2834, 0, 0], ["Zn", "18h", 0.1646, 0.8354, 0.1777]], "relaxed_in": "r²SCAN", "starting_structure": "a calculated one from the Alexandria database"}, "ground_state": {"method": "r²SCAN", "program": "our DFT code", "energy_above_hull_meV_per_atom": 94, "magnetic_order": "none"}, "notes_on_the_results": {"notes": ["Within 1.5 eV of the Fermi level the density of states, per eV and atom and averaged over about 0.1 eV, is highest (0.98) at −0.50 eV. It stays above half of that from −0.88 to −0.03 eV. Within 1.5 eV of the Fermi level it is lowest (0.34) at +1.35 eV."]}, "run_times": {"this_property": ["Our DFT code, r²SCAN single point with density of states (19 atoms, 6×6×6 k-mesh, 10×10×10 k-mesh for the density of states): 81 s on 16 vCPUs (Intel Xeon)."]}}